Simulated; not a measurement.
{"formula": "Y2MnFeCl2", "space_group": "P3m1", "property": "band gap", "method": {"name": "HSE06, without phonons or spin–orbit coupling", "program": "dft", "known_error": "In our tests HSE06 and r²SCAN disagreed on which magnets are half-metals, as on Co₂MnSi and Co₂FeSi, and we have no test of one spin's gap against measurement."}, "notes": ["HSE06 exaggerates a metal's splitting of the spins, and can make a half-metal of one that really has no such gap, or no moments.", "The calculation keeps the crystal's symmetry, so it could miss a gap that needs orbitals or charges to order, or atoms to pair.", "The remaining notes are on the crystal's structure and ground state.", "Without a U, r²SCAN+rVV10 can turn an insulating oxide or halide with moments into a metal.", "r²SCAN+rVV10 can give a metal moments that are too large, or that the real one lacks, and can choose the wrong order."], "caution": "Some of these results are doubtful; see the notes after them.", "structure": {"cell": {"a": 3.829, "c": 10.565}, "sites": [["Y", "1a", 0, 0, 0], ["Y", "1a", 0, 0, 0.3995], ["Mn", "1b", "1/3", "2/3", 0.1899], ["Fe", "1c", "2/3", "1/3", 0.2148], ["Cl", "1b", "1/3", "2/3", 0.5609], ["Cl", "1c", "2/3", "1/3", 0.8394]], "relaxed_in": "r²SCAN+rVV10", "starting_structure": "a calculated one from the Open Quantum Materials Database"}, "values": {"band_gap_eV": 0.0, "gap_of_one_spin_eV": 0.54}, "ground_state": {"method": "r²SCAN+rVV10", "program": "dft", "energy_above_hull_meV_per_atom": 88, "band_gap_eV": 0.0, "magnetic_order": "ferrimagnetic", "kind_of_order_is_decided_in_this_method": false}, "notes_on_the_results": {"notes": ["The bands touch, cross or nearly do, so any gap is under 0.05 eV.", "The band edges aren't followed once the gap has closed, so how far the bands overlap or have crossed is unknown.", "It is a half-metal in HSE06: the majority spin has a gap of 0.54 eV, with the Fermi level about 0.2 eV above the gap's lower edge.", "HSE06's state is the lower of two that were found with the d or f orbitals filled differently, by 6 meV per atom.", "The moments change markedly in HSE06: one on Mn is 3.37 μB, against 2.28 μB in r²SCAN+rVV10.", "In r²SCAN+rVV10 it isn't a half-metal.", "The remaining notes are on the crystal's structure and ground state.", "The magnetic order is undecided, since the lowest states are too close to rank with confidence."]}, "run_times": {"this_property": ["HSE06 single point with band energies (6 atoms, 144 k-points, bands at 5 k-points, spin-polarised): 9.0 min on 16 vCPUs (Intel Xeon).", "PBEsol+U single point, 3 runs (6 atoms, 36 k-points, spin-polarised): 10 to 64 s each on 4 vCPUs (Intel Xeon), summing to 1.8 min.", "PBEsol+U search for the lowest filling of the orbitals (6 atoms, 36 k-points, spin-polarised, light settings): 57 s on 4 vCPUs (Intel Xeon).", "PBEsol+U single point (6 atoms, 36 k-points, spin-polarised): 36 s on 4 vCPUs (Intel Xeon).", "HSE06 single point with band energies (6 atoms, 144 k-points, bands at 5 k-points, spin-polarised): 1.7 min on 16 vCPUs (Intel Xeon).", "Together these used 3.1 vCPU-hours."]}}